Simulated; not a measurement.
{"formula": "Ba3Al2Ge3", "space_group": "Cmcm", "property": "electric field gradients and quadrupole couplings", "method": {"name": "r²SCAN", "program": "dft", "known_error": "In our tests on 74 crystals, 83 quadrupole couplings of various elements lay typically 10% from the measured ones, and within 25% four times in five, though small ones can be far off."}, "notes": ["The gradients are for atoms at rest. Vzz is the tensor's principal value of largest size. A coupling is the size of eQVzz/h, for the isotope's tabulated quadrupole moment Q (Stone, IAEA, INDC(NDS)-0833, 2021). A site's number counts its element's sites in the structure's order."], "caution": "Some of these results are doubtful; see the notes after them.", "structure": {"cell": {"a": 4.617, "b": 13.083, "c": 15.368}, "sites": [["Ba", "4c", 0, 0.1463, 0.25], ["Ba", "8f", 0, 0.4281, 0.1038], ["Al", "8f", 0, 0.265, 0.5944], ["Ge", "4c", 0, 0.8321, 0.25], ["Ge", "8f", 0, 0.154, 0.0451]], "relaxed_in": "r²SCAN", "starting_structure": "a calculated one from the Alexandria database"}, "values": {"sites": {"Ba1": {"Vzz_1e21_V_per_m2": -11.6, "asymmetry": 0.32, "isotope": "137Ba", "quadrupole_coupling_size_MHz": 66.2, "highest_NQR_line_MHz": 33.7}, "Ba2": {"Vzz_1e21_V_per_m2": 6.41, "asymmetry": 0.98, "isotope": "137Ba", "quadrupole_coupling_size_MHz": 36.6, "highest_NQR_line_MHz": 21.0}, "Al": {"Vzz_1e21_V_per_m2": 0.82, "asymmetry": 0.25, "Vzz_axis": "at 84° to its shortest bond (to Ge)", "isotope": "27Al", "quadrupole_coupling_size_MHz": 2.92, "highest_NQR_line_MHz": 0.866}, "Ge1": {"Vzz_1e21_V_per_m2": -10.5, "asymmetry": 0.13, "isotope": "73Ge", "quadrupole_coupling_size_MHz": 49.6, "highest_NQR_line_MHz": 8.25}, "Ge2": {"Vzz_1e21_V_per_m2": 5.01, "asymmetry": 0.64, "isotope": "73Ge", "quadrupole_coupling_size_MHz": 23.8, "highest_NQR_line_MHz": 3.82}}}, "ground_state": {"method": "r²SCAN", "program": "dft", "energy_above_hull_meV_per_atom": 22, "magnetic_order": "none"}, "notes_on_the_results": {"notes": ["By Löwdin's projections, Al's p orbital along the axis of Vzz holds 0.65 electrons, and the two across it 0.66 each on average. These counts move charge from anions to cations, so they compare only between sites with like neighbours, and to about 0.03 electron. In our tests an imbalance of under 0.2 electron followed the gradient poorly.", "At Ba1, Ba2, Ge1 and Ge2, a coarser mesh of k-points may change the gradient by up to a quarter, or by 0.04 × 10²¹ V/m² where it is small.", "Where the asymmetry is near 1, Vzz's sign and axis say little."]}, "run_times": {"this_property": ["r²SCAN single point with electric field gradients, 2 runs (16 atoms): 15 s (192 k-points) and 24 s (450 k-points) on 16 vCPUs (AMD EPYC).", "r²SCAN single point (16 atoms, 192 k-points): 26 s on 16 vCPUs (AMD EPYC).", "Together these used 17 vCPU-minutes."]}}